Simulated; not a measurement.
{"molecule": "BCl2(dmae)", "what": "How dichloro(2-dimethylaminoethoxy)borane ionises, takes up an electron and breaks into ions, in the gas", "formula": "C4H10BCl2NO", "ligands": {"dmae": "2-dimethylaminoethoxo"}, "about": "Each species is calculated as one molecule in vacuum, in its lowest form found. Molecules are chosen to fill series, and some have never been made.", "series": ["The ions of MCl2(dmae), in the gas", "The ions of BCl2X, in the gas", "Ions by the loss of Cl from MCl2(dmae), in the gas", "Ions by the loss of Cl from BCl2X, in the gas", "Ions by the loss of dmae from MCl2(dmae), in the gas", "Ions by the loss of X from BCl2X, in the gas"], "method": {"program": "PySCF 2.15.1, with density fitting. Our own code converges most of its orbitals, by direct minimisation, moves the atoms, and does some of its sums in a faster order.", "structures": "Relaxed in ωB97X-D3(BJ) and def2-TZVP (def2-SVP on C and H past 12 atoms), with core potentials beyond Kr, and with diffuse s and p functions for an anion. Differences of its forces gave the harmonic vibrations. Hirshfeld's charges and spins rest on spherical, spin-restricted Hartree–Fock atoms in their ground configurations, with fractional fillings.", "search": "A neutral's shapes, conformers and spins were searched with the learned potential OrbMol-v2, and then with DFT. Each ion was relaxed in its likely spins, first in def2-SVP, from the neutral's structure, from forms that the potential proposed and, with up to 8 atoms, from stretched and bent ones. It's the lowest form that any start reached, even if its bonds changed. Other isomers weren't searched for, and may lie lower. dmae⁺ was also given a start with a hydrogen moved on to its N. For BCl2(dmae)⁺ and dmae⁺, a low form with other bonds that the search had passed over was then tried in ωB97M-V. Whatever its spin, such a further form is given only if, with the shared terms, it's over 0.05 eV below the first in ωB97M-V, and below it in another functional too.", "energies": "Differences of single points on those structures, with all electrons and scalar relativity (X2C), in x2c-TZVPPall with diffuse s, p and d functions (on H, x2c-TZVPall with a diffuse s). Each electronic state is the lowest found in ωB97X-D3(BJ), and the other methods start from it. Open shells are unrestricted, and so is a singlet where that was found to lower it. The main method is ωB97M-V, whose VV10 term is added after convergence, and B2GP-PLYP is a double hybrid. Each species has the spin that is lowest in ωB97M-V, unless all three other functionals put another lower. PBE0, and r²SCAN more so, tend to spread a hole or an extra electron too widely, which makes such ions too stable. An anion counts only if it holds its electron, in ωB97M-V and at its own structure, since the energy of one that doesn't depends on the basis.", "CCSD(T)": "On BHandHLYP's determinant of the same state, in x2c-QZVPPall with diffuse s to f functions (on H, x2c-TZVPPall with diffuse s and p). The empty orbitals are cut to the natural ones with fillings over about 10⁻⁴, and MP2 adds the rest. The valence is correlated, with the outer core of groups 1 to 12 and the filled d shell of groups 13 and 14. It isn't extrapolated to a complete basis.", "shared_terms": "Every method's value includes the same spin–orbit shift, from two-component X2C with Boettger's screening, in a split-valence basis, with 30% exact and 70% non-collinear Slater exchange, whose spin part is scaled where a transition metal's spin would otherwise change. In tests that scaling itself lowered a state by up to 0.14 eV (2% of an ionisation energy), and which states had it isn't recorded. The shift can also miss much of a degenerate level's lowering, which matters most in small radicals of heavy metals. Adiabatic values and thresholds are for 0 K, with the same unscaled zero-point energies. Vertical ones have none. An affinity is positive where the anion lies below the neutral.", "neutrals_whose_search_was_refined_in_PBE0-D3(BJ)_in_dft": ["BCl2(dmae)", "BCl2", "dmae"]}, "checks_against_measurements": ["On 58 measured vertical ionisation energies of main-group molecules (all closed-shell, and mostly halides, hydrides and organics), ωB97M-V is off by a mean of 0.14 eV (1.3%), which passes the limit of 3% that was set beforehand, as do its trends. It had no case like this one, so this counts as unchecked.", "On 34 measured adiabatic ionisation energies of main-group molecules (mostly small hydrides, halides and alkyls, and none of Ga, In, Sn or Zn), ωB97M-V is off by a mean of 0.16 eV (1.6%), which passes the limit of 3% that was set beforehand, as do its trends. It had no case like this one, so this counts as unchecked.", "On 16 measured thresholds of dissociative ionisation (of halomethanes, three hydrides and three carbonyls), ωB97M-V is off by a mean of 0.25 eV (2.1%), which passes the limit of 3% that was set beforehand, as do its trends. It had no case like this one, so this counts as unchecked.", "Vertical affinities and the other thresholds have no check of their own."], "check_of_the_search": "120 of these molecules, of up to 25 atoms, were drawn at random and calculated again from other starts, with twice the search. Of 63 main-group ones, 59 kept their ionisation energies and adiabatic affinity within 0.05 eV (about 0.5% of an ionisation energy), and in 1 a value changed by over 0.2 eV or only one search found the ion. Of 57 with a transition metal, 54 kept their ionisation energies and adiabatic affinity within 0.05 eV (about 0.5% of an ionisation energy), and in none a value changed by over 0.2 eV or only one search found the ion.", "check_in_a_second_code": "Psi4 1.11 repeated ωB97M-V's single points for 56 small molecules drawn at random, from its own first guess and with no search for the electronic state. Of 99 adiabatic ionisation energies and affinities, 88 agree within 0.02 eV (about 0.2% of an ionisation energy, or 1% of an affinity), and 9 differ by over 0.1 eV. In 8 of those Psi4's total energies are the higher, as they would be if it stopped in a higher state. The median difference is 0.3 meV. ", "doubts": ["Some of these results are doubtful; see the notes after them."], "ionisation": {"vertical_ionisation_energy": {"eV": {"ωB97M-V": 9.82, "PBE0-D3(BJ)": 9.44, "r²SCAN-D4": 9.15, "B2GP-PLYP-D3(BJ)": 9.94, "CCSD(T)": 9.98}, "agreement": "They agree on its sign, and span 0.83 eV (8% of ωB97M-V's).", "of_which_eV": {"spin–orbit": 0.0}}, "adiabatic_ionisation_energy": {"eV": {"ωB97M-V": 9.23, "PBE0-D3(BJ)": 8.99, "r²SCAN-D4": 8.85, "B2GP-PLYP-D3(BJ)": 9.26, "CCSD(T)": 9.37}, "agreement": "They agree on its sign, and span 0.52 eV (6% of ωB97M-V's).", "of_which_eV": {"zero-point": -0.02, "spin–orbit": 0.0}}, "the_ion's_relaxation_from_the_neutral's_structure_in_ωB97M-V_eV": -0.57, "the_orbital_that_is_emptied_in_ωB97M-V": {"percent_on": {"O 2p": 49, "Cl 3p": 36, "H 1s": 8}, "rms_radius_Å": 1.9, "without_that_electron_it_is_a": "doublet"}}, "attachment": {"notes": ["At the neutral's structure, BCl2(dmae)⁻ isn't bound in these calculations, so no vertical affinity is given.", "No form of BCl2(dmae)⁻ was found that holds its electron and lies less than 1 eV above BCl2(dmae), in ωB97X-D3(BJ) and without zero-point energy.", "With its dipole of 7.0 D in ωB97M-V, the neutral probably does hold an electron at its own structure, in a diffuse orbital, by up to a few tenths of an eV."]}, "breaking": {"a_threshold_is": "The least energy that an electron has to bring, for two parts at rest in their lowest forms. An ion can appear later than that, since no barrier or rate of breaking is calculated, and attachment happens only at the molecule's resonances, which aren't calculated either. A negative threshold means that the step gives out energy. To break a bond into neutrals or an ion pair, an electron usually has to excite the molecule first, which can take several eV more than the energy given. Only the breaks that are listed were calculated, and another, such as one within a ligand or the loss of H2 or HX, may need less.", "breaks": [{"parts": [{"species": "BCl(dmae)", "name": "chloro(2-dimethylaminoethoxo)boron", "spins": {"BCl(dmae)": "doublet", "BCl(dmae)⁺": "singlet", "BCl(dmae)⁻": "singlet"}, "in_ωB97M-V_eV": {"adiabatic ionisation energy": 4.16, "adiabatic electron affinity, to BCl(dmae)⁻ (as loosely held pieces)": 0.89}, "notes": ["BCl(dmae)⁻ has 1 stretched or broken B–Cl bond (5.43 Å). Without the long bond, its pieces are C4H10BNO (Hirshfeld charge -0.25) and Cl (Hirshfeld charge -0.75).", "In the search's def2-SVP, the lowest form with the neutral's bonds is a triplet 3.3 eV higher, which may not be a minimum."]}, {"species": "Cl", "name": "chlorine atom", "spins": {"Cl": "doublet", "Cl⁺": "triplet", "Cl⁻": "singlet"}, "in_ωB97M-V_eV": {"adiabatic ionisation energy": 12.99, "adiabatic electron affinity": 3.59}}], "thresholds": [{"bond dissociation energy at 0 K": "BCl2(dmae) → BCl(dmae) + Cl", "eV": {"ωB97M-V": 5.27, "PBE0-D3(BJ)": 5.04, "r²SCAN-D4": 4.97, "B2GP-PLYP-D3(BJ)": 5.1, "CCSD(T)": 5.15}, "agreement": "They agree on its sign, and span 0.30 eV (6% of ωB97M-V's).", "of_which_eV": {"zero-point": -0.08, "spin–orbit": -0.04}}, {"dissociative ionisation": "e⁻ + BCl2(dmae) → BCl(dmae)⁺ + Cl + 2 e⁻", "eV": {"ωB97M-V": 9.42, "PBE0-D3(BJ)": 9.4, "r²SCAN-D4": 9.42, "B2GP-PLYP-D3(BJ)": 9.31, "CCSD(T)": 9.43}, "agreement": "They agree on its sign, and span 0.12 eV (1% of ωB97M-V's).", "of_which_eV": {"zero-point": -0.02, "spin–orbit": -0.04}, "dissociation_energy_of_BCl2(dmae)⁺_into_these_in_ωB97M-V_eV": 0.19}, {"dissociative ionisation": "e⁻ + BCl2(dmae) → BCl(dmae) + Cl⁺ + 2 e⁻", "eV": {"ωB97M-V": 18.25, "PBE0-D3(BJ)": 18.01, "r²SCAN-D4": 18.0, "B2GP-PLYP-D3(BJ)": 17.98, "CCSD(T)": 18.05}, "agreement": "They agree on its sign, and span 0.27 eV (1% of ωB97M-V's).", "of_which_eV": {"zero-point": -0.08, "spin–orbit": -0.01}, "dissociation_energy_of_BCl2(dmae)⁺_into_these_in_ωB97M-V_eV": 9.02}, {"dissociative attachment": "e⁻ + BCl2(dmae) → BCl(dmae)⁻ (as loosely held pieces) + Cl", "eV": {"ωB97M-V": 4.38, "PBE0-D3(BJ)": 4.51, "r²SCAN-D4": 4.46, "B2GP-PLYP-D3(BJ)": 4.4, "CCSD(T)": 4.31}, "agreement": "They agree on its sign, and span 0.20 eV (5% of ωB97M-V's).", "of_which_eV": {"zero-point": -0.15, "spin–orbit": -0.04}}, {"dissociative attachment": "e⁻ + BCl2(dmae) → BCl(dmae) + Cl⁻", "eV": {"ωB97M-V": 1.68, "PBE0-D3(BJ)": 1.52, "r²SCAN-D4": 1.4, "B2GP-PLYP-D3(BJ)": 1.59, "CCSD(T)": 1.63}, "agreement": "They agree on its sign, and span 0.28 eV (17% of ωB97M-V's).", "of_which_eV": {"zero-point": -0.08, "spin–orbit": 0.0}}, {"ion pair": "e⁻ + BCl2(dmae) → BCl(dmae)⁺ + Cl⁻ + e⁻", "eV": {"ωB97M-V": 5.84, "PBE0-D3(BJ)": 5.88, "r²SCAN-D4": 5.85, "B2GP-PLYP-D3(BJ)": 5.8, "CCSD(T)": 5.91}, "agreement": "They agree on its sign, and span 0.11 eV (2% of ωB97M-V's).", "of_which_eV": {"zero-point": -0.02, "spin–orbit": 0.0}}]}, {"parts": [{"species": "BCl2", "name": "boron dichloride", "spins": {"BCl2": "doublet", "BCl2⁺": "singlet", "BCl2⁻": "singlet"}, "in_ωB97M-V_eV": {"adiabatic ionisation energy": 7.2, "adiabatic electron affinity": 1.43}}, {"species": "dmae", "name": "2-dimethylaminoethoxyl radical", "spins": {"dmae": "doublet", "dmae⁺": "singlet", "dmae⁻": "singlet"}, "in_ωB97M-V_eV": {"adiabatic ionisation energy, to dmae⁺ (rearranged)": 4.69, "adiabatic electron affinity": 1.74}, "notes": ["dmae⁺ has 1 stretched or broken C–H bond (2.31 Å) and 1 new N–H contact at a bonding distance (1.03 Å).", "In the search's def2-SVP, the lowest form with the neutral's bonds is a triplet 3.1 eV higher, which may not be a minimum."]}], "thresholds": [{"bond dissociation energy at 0 K": "BCl2(dmae) → BCl2 + dmae", "eV": {"ωB97M-V": 6.44, "PBE0-D3(BJ)": 6.05, "r²SCAN-D4": 5.74, "B2GP-PLYP-D3(BJ)": 6.41, "CCSD(T)": 6.51}, "agreement": "They agree on its sign, and span 0.77 eV (12% of ωB97M-V's).", "of_which_eV": {"zero-point": -0.27, "spin–orbit": 0.0}}, {"dissociative ionisation": "e⁻ + BCl2(dmae) → BCl2⁺ + dmae + 2 e⁻", "eV": {"ωB97M-V": 13.65, "PBE0-D3(BJ)": 13.49, "r²SCAN-D4": 13.23, "B2GP-PLYP-D3(BJ)": 13.71, "CCSD(T)": 13.86}, "agreement": "They agree on its sign, and span 0.63 eV (5% of ωB97M-V's).", "of_which_eV": {"zero-point": -0.22, "spin–orbit": 0.0}, "dissociation_energy_of_BCl2(dmae)⁺_into_these_in_ωB97M-V_eV": 4.41}, {"dissociative ionisation": "e⁻ + BCl2(dmae) → BCl2 + dmae⁺ (rearranged) + 2 e⁻", "eV": {"ωB97M-V": 11.13, "PBE0-D3(BJ)": 10.95, "r²SCAN-D4": 10.81, "B2GP-PLYP-D3(BJ)": 10.97, "CCSD(T)": 11.11}, "agreement": "They agree on its sign, and span 0.32 eV (3% of ωB97M-V's).", "of_which_eV": {"zero-point": -0.14, "spin–orbit": 0.0}, "dissociation_energy_of_BCl2(dmae)⁺_into_these_in_ωB97M-V_eV": 1.9}, {"dissociative attachment": "e⁻ + BCl2(dmae) → BCl2⁻ + dmae", "eV": {"ωB97M-V": 5.01, "PBE0-D3(BJ)": 4.89, "r²SCAN-D4": 4.66, "B2GP-PLYP-D3(BJ)": 5.19, "CCSD(T)": 5.08}, "agreement": "They agree on its sign, and span 0.53 eV (11% of ωB97M-V's).", "of_which_eV": {"zero-point": -0.31, "spin–orbit": 0.0}}, {"dissociative attachment": "e⁻ + BCl2(dmae) → BCl2 + dmae⁻", "eV": {"ωB97M-V": 4.71, "PBE0-D3(BJ)": 4.49, "r²SCAN-D4": 4.24, "B2GP-PLYP-D3(BJ)": 4.59, "CCSD(T)": 4.67}, "agreement": "They agree on its sign, and span 0.47 eV (10% of ωB97M-V's).", "of_which_eV": {"zero-point": -0.32, "spin–orbit": 0.0}}, {"ion pair": "e⁻ + BCl2(dmae) → BCl2⁻ + dmae⁺ (rearranged) + e⁻", "eV": {"ωB97M-V": 9.7, "PBE0-D3(BJ)": 9.78, "r²SCAN-D4": 9.72, "B2GP-PLYP-D3(BJ)": 9.74, "CCSD(T)": 9.68}, "agreement": "They agree on its sign, and span 0.10 eV (1% of ωB97M-V's).", "of_which_eV": {"zero-point": -0.18, "spin–orbit": 0.0}}]}], "notes": ["In ωB97M-V the lowest dissociative ionisation here is e⁻ + BCl2(dmae) → BCl(dmae)⁺ + Cl + 2 e⁻, at 9.42 eV. It's the lowest in the other methods too.", "In ωB97M-V the lowest dissociative attachment here is e⁻ + BCl2(dmae) → BCl(dmae) + Cl⁻, at 1.68 eV. It's the lowest in the other methods too."]}, "structures": [{"species": "BCl2(dmae)", "spin": "singlet", "in_ωB97X-D3(BJ)": {"parts": [{"part": "B", "count": 1, "Hirshfeld_charge_e": 0.12}, {"part": "Cl", "count": 1, "distances_Å": {"B–Cl": 1.868}, "Hirshfeld_charge_e": -0.19}, {"part": "Cl", "count": 1, "distances_Å": {"B–Cl": 1.823}, "Hirshfeld_charge_e": -0.16}, {"part": "dmae", "count": 1, "distances_Å": {"B–O": 1.415, "B–N": 1.664}, "Hirshfeld_charge_e": 0.22}], "angles_degrees": {"Cl–B–Cl": [111], "Cl–B–N": [107, 111], "Cl–B–O": [113, 115], "N–B–O": [100]}, "zero_point_energy_eV": 4.238, "atoms_Å": "B 0.000 0.000 0.000; Cl 1.100 -1.494 -0.223; Cl 0.876 1.526 -0.479; O -1.281 -0.150 -0.583; C -2.096 -0.972 0.228; C -1.419 -1.057 1.615; N -0.420 0.049 1.609; C 0.681 -0.161 2.572; C -1.095 1.340 1.908; H -2.194 -1.981 -0.204; H -3.102 -0.525 0.290; H -2.114 -0.940 2.460; H -0.867 -1.997 1.727; H 1.149 -1.131 2.382; H 1.426 0.631 2.420; H 0.290 -0.117 3.600; H -0.354 2.145 1.871; H -1.549 1.286 2.909; H -1.862 1.531 1.149"}}, {"species": "BCl2(dmae)⁺", "spin": "doublet", "⟨S²⟩_in_ωB97M-V": 0.76, "starts_relaxed": {"by the learned potential": 22, "by DFT": 4}, "in_ωB97X-D3(BJ)": {"parts": [{"part": "B", "count": 1, "Hirshfeld_charge_e": 0.15, "Hirshfeld_spin": 0.01}, {"part": "Cl", "count": 1, "distances_Å": {"B–Cl": 1.865}, "Hirshfeld_charge_e": 0.09, "Hirshfeld_spin": 0.37}, {"part": "Cl", "count": 1, "distances_Å": {"B–Cl": 1.757}, "Hirshfeld_charge_e": -0.04, "Hirshfeld_spin": 0.01}, {"part": "dmae", "count": 1, "distances_Å": {"B–O": 1.482, "B–N": 1.597}, "Hirshfeld_charge_e": 0.8, "Hirshfeld_spin": 0.61}], "angles_degrees": {"Cl–B–Cl": [116], "Cl–B–N": [111, 116], "Cl–B–O": [90, 118], "N–B–O": [103]}, "zero_point_energy_eV": 4.214, "atoms_Å": "B 0.000 0.000 0.000; Cl 0.906 -1.576 -0.415; Cl 0.746 1.484 -0.574; O -1.188 -0.499 -0.732; C -2.132 -1.089 0.162; C -1.475 -1.130 1.539; N -0.489 0.000 1.521; C 0.622 -0.207 2.498; C -1.182 1.293 1.838; H -2.429 -2.075 -0.225; H -3.017 -0.429 0.107; H -2.189 -1.009 2.365; H -0.920 -2.066 1.677; H 1.107 -1.169 2.302; H 1.347 0.607 2.374; H 0.211 -0.192 3.516; H -0.446 2.104 1.818; H -1.633 1.213 2.836; H -1.956 1.498 1.087"}}], "notes_on_the_results": {"doubts": ["The methods disagree on the form of BCl2(dmae)⁺: another is lower in B2GP-PLYP-D3(BJ), by up to 0.11 eV."]}, "run_times": ["ωB97X-D3(BJ) relaxations of a neutral species, with its vibrations, and its single points in four functionals and with spin–orbit coupling, and its ions at that structure, its Hartree–Fock orbitals and its dipole in small fields, in PySCF, 3 runs (16 to 19 atoms): 694 to 1,203 s each on 8 vCPUs (AMD EPYC).", "CCSD(T) in a quadruple-zeta basis, in PySCF, 8 runs (18 to 19 atoms): 566 to 12,996 s each on 32 vCPUs (AMD EPYC, Intel Xeon).", "search over the ions' shapes, conformers and spins, with the learned potential OrbMol-v2, 4 runs (3 to 19 atoms): 13 to 144 s each on 4 vCPUs (AMD EPYC).", "ωB97X-D3(BJ) relaxations of a cation, with its vibrations, and its single points in four functionals and with spin–orbit coupling, in PySCF, 4 runs (16 to 19 atoms): 469 to 1,945 s each on 8 vCPUs (AMD EPYC, Intel Xeon).", "ωB97X-D3(BJ) relaxations of an anion, in PySCF (19 atoms): 557 s on 8 vCPUs (AMD EPYC).", "search over shapes, conformers and spins, with the learned potential OrbMol-v2 (18 atoms): 37 s on 4 vCPUs (AMD EPYC).", "ωB97X-D3(BJ) relaxations of an anion, with its vibrations, and its single points in four functionals and with spin–orbit coupling, in PySCF, 2 runs (16 to 18 atoms): 386 to 2,191 s each on 8 vCPUs (AMD EPYC, Intel Xeon).", "ωB97X-D3(BJ) relaxations of a neutral species, with its vibrations, and its single points in four functionals and with spin–orbit coupling, and its ions at that structure, its Hartree–Fock orbitals and its dipole in small fields, in PySCF, 2 runs (1 to 3 atoms): 20 to 131 s each on 4 vCPUs (AMD EPYC).", "CCSD(T) in a quadruple-zeta basis, in PySCF, 6 runs (1 to 3 atoms): 6 to 62 s each on 4 vCPUs (AMD EPYC).", "ωB97X-D3(BJ) relaxations of a cation, with its vibrations, and its single points in four functionals and with spin–orbit coupling, in PySCF, 2 runs (1 to 3 atoms): 14 to 73 s each on 4 vCPUs (AMD EPYC).", "ωB97X-D3(BJ) relaxations of an anion, with its vibrations, and its single points in four functionals and with spin–orbit coupling, in PySCF, 2 runs (1 to 3 atoms): 13 to 71 s each on 4 vCPUs (AMD EPYC).", "CCSD(T) in a quadruple-zeta basis, in PySCF, 6 runs (16 atoms): 295 to 1,180 s each on 16 vCPUs (AMD EPYC, Intel Xeon).", "ωB97X-D3(BJ) relaxations of a cation, with a single point in ωB97M-V, in PySCF (16 atoms): 28 s on 4 vCPUs (AMD EPYC)."]}